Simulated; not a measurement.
{"formula": "ZrNi4In", "space_group": "F-43m", "property": "magnetic moments under pressure", "method": {"name": "r²SCAN, from cells of slightly less and more volume with the shape and atoms relaxed, at 0 K", "program": "dft", "known_error": "In our tests of r²SCAN on three strongly magnetic metals, the net moment's fall with pressure was within 12% of the measured one in two of them, but three times too small in YFe₂, and in 29 crystals whose d ln m/d ln V was 1 or more, another meta-GGA found no magnetic order in half, and typically differed by a factor of two in the rest."}, "caution": "The crystal's structure or ground state is in some doubt; see the notes after the results.", "structure": {"cell": {"a": 6.861}, "sites": [["Zr", "4a", 0, 0, 0], ["Ni", "16e", 0.6248, 0.6248, 0.6248], ["In", "4c", 0.25, 0.25, 0.25]], "relaxed_in": "r²SCAN", "starting_structure": "a calculated one from the Materials Project"}, "values": {"log_moment_slope_with_log_volume": 9.32, "hydrostatic_bulk_modulus_GPa": 179}, "ground_state": {"method": "r²SCAN", "program": "dft", "energy_above_hull_meV_per_atom": 0, "magnetic_order": "ferromagnetic", "kind_of_order_is_decided_in_this_method": false}, "notes_on_the_results": {"notes": ["With 2% less and more volume (steps of 0.02 in ln V), and the shape and atoms relaxed, in the same magnetic order, the pressure changes by +3.75 and −3.42 GPa, which is a bulk modulus of 179 GPa.", "The integral of the spin density's size, which is 0.07 μB per atom, changes by −18.34% when squeezed and by +18.95% when stretched, so d ln m/d ln V is 9.32. The net moment changes by −0.039 and +0.040 μB per formula unit.", "The remaining notes are on the crystal's structure and ground state.", "The magnetic order is undecided, since the lowest states are too close to rank with confidence. DFT often gives a metal weak moments that the real one lacks, so this one's may not be real."]}, "run_times": {"this_property": ["r²SCAN relaxation in a fixed cell, 3 runs (6 atoms, 10×10×10 k-mesh, spin-polarised): from 7 s (1 step) to 11 s (3 steps) on 16 vCPUs (AMD EPYC), summing to 29 s."]}}